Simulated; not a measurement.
{"formula": "SrO2", "space_group": "Pnma", "property": "point defect", "of": {"defect": "N on O's site", "site": ["O", "4c", 0.3705, 0.25, 0.574]}, "method": {"name": "r²SCAN supercell at one k-point, searched from several starting structures in PBEsol, corrected for its size, and set against HSE06's band edges", "program": "VASP 6.6.1, with our DFT code for the band edges and the permittivity, and pydefect 0.10.1 for the correction", "known_error": "Twenty-four acceptors' levels were 0.26 eV from measured ones on average, and mostly too deep; formation energies were 0.5 eV off for Schottky and Frenkel pairs, nearly all in halides, and a like calculation of neutral oxygen vacancies was 0.8 eV off."}, "notes": ["The remaining notes are on the crystal's structure and ground state.", "The crystal's structure is within 0.1 Å of space group Immm.", "The gap in r²SCAN is typically 20 to 30% too narrow, by our tests."], "caution": "Some of these results are doubtful; see the notes after them.", "structure": {"cell": {"a": 8.462, "b": 4.896, "c": 4.402}, "sites": [["Sr", "4c", 0.125, 0.25, 0.2427], ["O", "4c", 0.3705, 0.25, 0.574], ["O", "4c", 0.3798, 0.25, 0.9135]], "relaxed_in": "r²SCAN", "starting_structure": "a calculated one from the Materials Project"}, "values": {"host_band_gap_eV": 4.25, "stable_charges": [1, 0, -1], "transition_levels": [{"charges": "+1/0", "above_valence_band_eV": 0.57, "below_conduction_band_eV": 3.69}, {"charges": "0/-1", "above_valence_band_eV": 3.21, "below_conduction_band_eV": 1.04}], "formation_energy_with_fermi_level_at_valence_band_top_eV": {"+1": 1.96, "0": 2.52, "-1": 5.73}, "formation_energy_with_fermi_level_in_mid_gap_eV": 2.52, "growth_for_these_energies": {"chemical_potentials_from_elements_at_0_K_eV": {"N": -1.61, "O": -0.27}, "in_equilibrium_with": ["solid SrO from the Materials Project", "solid Sr(NO₃)₂ from the Materials Project"]}, "unpaired_electrons": {"+1": 0, "0": 1, "-1": 0}, "capture_of_a_carrier": {"charge_before": -1, "captures": "hole", "zero_phonon_line_eV": 3.21, "relaxation_energy_eV": 1.82, "mean_phonon_energy_meV": 61, "huang_rhys_factor": null, "classical_barrier_to_nonradiative_capture_eV": 0.26, "emission_peak_if_radiative_eV": 1.39, "emission_width_at_300_K_eV": 0.86}}, "ground_state": {"method": "r²SCAN", "program": "our DFT code", "energy_above_hull_meV_per_atom": 23, "magnetic_order": "none"}, "notes_on_the_results": {"notes": ["Charges from +1 to −1 were calculated, in a supercell of 48 atoms whose images lie 9.8 Å apart. There, at one mean-value k-point, away from Γ, VASP relaxed ten defect structures with PBEsol, and then, with r²SCAN, the best at each charge that the defect held. A relaxation stops, often at its first step in the second functional, once it is predicted to gain under 4 meV more in the first or 8 meV in the second, and that gain is counted. One that runs out of steps may have up to 50 meV left. The size correction (after Kumagai and Oba) uses a static permittivity of 7.8 to 10.2 by axis. Of two sites it is on the one that is lowest at a charge of −1, by 0.01 eV in PBEsol. Its other charges were started only there, and on another site its levels may differ.", "Aligned by the mean electrostatic potential, HSE06's valence-band top lies 0.86 eV below r²SCAN's, and its conduction-band bottom 0.69 eV above r²SCAN's, whose gap is 2.70 eV with the supercell's settings. Unless it is said below, a deep level stays put while those edges move, so its depth changes by that edge's shift.", "At a charge of −1, it has 2 O at 1.44 to 1.54 Å, where O had 1 O at 1.50 Å, and lies 0.4 Å off the site, and one O atom has moved 2.0 Å towards the defect's site. At a charge of 0, with one unpaired electron and 55% of the atoms' spin on one N, it has 2 O at 1.36 Å, where O had 1 O at 1.50 Å, and lies 0.9 Å off the site, and one O atom has moved 2.3 Å towards the defect's site. At a charge of +1, it has 2 O at 1.28 Å, where O had 1 O at 1.50 Å, and lies 0.3 Å off the site, and one O atom has moved 2.1 Å towards the defect's site.", "By these energies the crystal can't form from O₂ at 1000 K and 1 bar (−1.10 eV for O), so the growth that needs the least of that gas is taken, whether or not it is the best.", "At a charge of −1 the defect can capture a hole from the valence-band top, which frees 3.21 eV. The atoms then move, by 6.9 amu^½ Å in mass-weighted distance, and give 1.82 eV to phonons, so the emission peaks at 1.39 eV. Of that relaxation, 0.46 eV is the correction for the cell's size, mostly for the ions' polarisation beyond it. The motion and its forces are only those within the cell. By the forces that set off that motion, the phonons' mean energy is 61 meV, and so the Huang–Rhys factor is 30. That makes the band 0.78 eV wide at half its height in the cold, and 0.86 eV at 300 K. The two states' parabolas cross 0.26 eV up, which is the classical barrier to capture without light. Any error in HSE06's gap passes into these energies. Stiff modes rule the phonons' mean energy, and far softer ones the atoms' motion, so that Huang–Rhys factor can't be trusted. The hole is taken from its band's edge, though by this method it first traps itself in this crystal, by 0.99 eV, which would lower the zero-phonon line by as much. In our tests in GaN, this method's emission peaks were 0.15 to 0.9 eV too low.", "The level (+1/0) lies inside r²SCAN's own valence band, and would leave the gap if it moved with that edge to HSE06's. By this method, the last hole at a charge of +1 is bound hardly more deeply, if at all, than one that traps itself in the perfect crystal, which gains 0.99 eV with its self-interaction avoided. So it may belong or pass to the host, and that charge may not be stable. By this method, the last electron at a charge of −1 is bound hardly more deeply, if at all, than one that traps itself in the perfect crystal, which gains perhaps 1.86 eV with its self-interaction avoided. So it may belong or pass to the host, and that charge may not be stable. Only the nearest neighbours are listed, so longer bonds may be left out. HSE06 often makes so wide a gap too narrow, by a few tenths of an eV or, in the widest, by over 2 eV, so levels may lie further from one edge or both than is given, and one just inside the true gap may be missed. The edges' error also passes into the formation energies of charged states, and of those with a shallow or localised carrier.", "The remaining notes are on the crystal's structure and ground state.", "The crystal's relaxation moved far from the starting structure.", "The crystal lies 23 meV per atom above another structure of this formula, one from OQMD in space group C2/c.", "Another structure of this formula, a measured one (COD 1010114) in space group I4/mmm, lies 13 meV per atom below the crystal."]}, "run_times": {"this_property": ["Our DFT code, r²SCAN single point, 2 runs (12 atoms): 8 s (48 k-points) and 10 s (216 k-points) on 4 vCPUs (AMD EPYC).", "Our DFT code, HSE06 single point with band energies (12 atoms, 75 k-points, bands at 3 k-points): 46 s on 16 vCPUs (AMD EPYC).", "Our DFT code, r²SCAN single point with band energies (12 atoms, 108 k-points, bands at 4 k-points): 9 s on 4 vCPUs (AMD EPYC).", "Our DFT code, r²SCAN DFPT Γ-point phonons, permittivity and Born charges with their ground state (12 atoms, 72 k-points, further k-points of its own for the field's response): 20 s on 16 vCPUs (AMD EPYC).", "pydefect, finite-size charge corrections, 10 runs: 2 to 3 s each on 4 vCPUs, summing to 21 s.", "Its runs, timed or not, include those on the perfect crystal, and any on an element, but not those behind its hull of competing phases."]}}